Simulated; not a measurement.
{"formula": "Mg3NiO4", "space_group": "Pm-3m", "property": "relaxed structure and formation energy", "method": {"name": "r²SCAN+U (U = 2.4 eV on Ni)", "program": "dft", "known_error": "On oxides and halides with a U in our tests, it missed measured formation enthalpies by 0.03 eV per atom and volumes by 1% on average. Its competing phases and elements may have used any of our builds. Put on one zero, their energies agreed within 0.13 meV per atom in nine of ten, but about one magnetic run in fifty ended in another state."}, "notes": ["A learned potential took the relaxation's first steps, and DFT finished it. No distortion of lower symmetry was looked for, except any that an order of spins or orbitals brings, so the crystal may be unstable against one.", "The hull is built from a list of measured and predicted phases of these elements, in the same method. Most of those were relaxed by a learned potential and then loosely by DFT, which in a few left the potential's cell as it was.", "The energies of the metals with a U, and of O₂, F₂ and Cl₂, each have a shift that is fitted to measured formation enthalpies.", "A label such as O1 counts that element's sites, in the structure's order.", "The formation energy is relative to hcp Mg, Ni's fitted energy and O₂'s fitted energy.", "The relaxed crystal is itself among the listed phases, one from the Materials Project.", "Its gap is called direct or indirect in the zone of the magnetic cell, which is twice as large as the crystal's primitive cell and folds its bands.", "In our tests on oxides of divalent Mn or Ni, the gap in r²SCAN with a U was mostly too narrow, by up to 1.8 eV.", "r²SCAN+U can choose the wrong magnetic order, or give one to a crystal that really has none."], "values": {"formation_energy_eV_per_atom": -2.607, "energy_above_hull_meV_per_atom": 0, "band_gap_eV": 3.9, "gap_is_direct": false, "least_direct_gap_eV": 4.3, "density_g_per_cm3": 4.38, "volume_Å3_per_atom": 9.27, "magnetic_order": "antiferromagnetic", "kind_of_order_is_decided_in_this_method": true, "net_moment_μB_per_formula_unit": 0.0, "dimensions_of_bonding": 3, "is_polar": false, "nearest_neighbours_Å": {"Mg–O": 2.1, "Ni–O": 2.1}, "neighbours": {"Mg": "6 O at 2.10 Å [MgO₆ octahedron]", "Ni": "6 O at 2.10 Å [NiO₆ octahedron]", "O1": "6 Mg at 2.10 Å", "O2": "4 Mg at 2.10 Å and 2 Ni at 2.10 Å"}, "shortest_distances_of_other_pairs_Å": {"Mg–Mg": 2.97, "Mg–Ni": 2.97}, "lowest_mixture_of_other_formulas": [{"formula": "Mg2NiO3", "space_group": "Immm", "share_of_atoms": 0.656, "formation_energy_eV_per_atom": -2.453, "structure_is_from": "OQMD"}, {"formula": "Mg10NiO11", "space_group": "P-1", "share_of_atoms": 0.344, "formation_energy_eV_per_atom": -2.885, "structure_is_by_analogy": true}], "energy_above_that_mixture_meV_per_atom": -5}, "structure": {"cell": {"a": 4.201}, "sites": [["Mg", "3c", 0, 0.5, 0.5], ["Ni", "1a", 0, 0, 0], ["O", "1b", 0.5, 0.5, 0.5], ["O", "3d", 0.5, 0, 0]], "relaxed_in": "r²SCAN+U (U = 2.4 eV on Ni)", "before_relaxation": {"source": "a calculated one from the Materials Project", "space_group": "Pm-3m", "cell": {"a": 4.193}, "sites": [["Mg", "3c", 0, 0.5, 0.5], ["Ni", "1a", 0, 0, 0], ["O", "1b", 0.5, 0.5, 0.5], ["O", "3d", 0.5, 0, 0]]}}, "notes_on_the_results": {"notes": ["Through its 6 O, Mg shares edges with 8 Mg and 4 Ni, and corners with 6 Mg (Mg–O–Mg 180°). Through its 6 O, Ni shares edges with 12 Mg, and corners with 6 Ni (Ni–O–Ni 180°).", "Another structure of this formula, one from OQMD in space group Cmmm, lies 8 meV per atom above the crystal.", "Occupations of the d shells' natural orbitals, out of 1 for each spin, with U = 2.4 eV on Ni: Ni, majority 1.00 × 3, 0.99 × 2 and minority 1.00 × 3, 0.17 × 2."]}, "run_times": {"relaxation_and_ground_state": ["r²SCAN+U single point, 8 runs: from 3 s (8 atoms, 128 k-points, spin-polarised) to 11 s (8 atoms, 128 k-points, spin-polarised, light settings) on 4 vCPUs, summing to 47 s.", "r²SCAN+U relaxation (8 atoms, 128 k-points, spin-polarised, 4 steps): 7 s on 4 vCPUs (Intel Xeon 6975P-C).", "r²SCAN+U single point with band energies, 3 runs (16 atoms, 7×7×7 k-mesh, spin-polarised): from 11 s (bands at 30 k-points) to 39 s (bands at 17 k-points) on 4 vCPUs, summing to 62 s.", "Together these used 7.7 vCPU-minutes."]}}